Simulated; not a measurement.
{"formula": "Ni2Pt5Cu2", "space_group": "C2/m", "property": "magnetocrystalline anisotropy and orbital moments", "method": {"name": "r²SCAN with spin–orbit coupling, in the projected form, by second variation, summed by tetrahedra, without the spins' canting", "program": "dft", "known_error": "On 20 ferromagnetic metals in our tests, given their measured structures and orders, it had the measured easy direction for 16 and the anisotropy constant within a factor of two for 10, but another order can reverse its sign. r²SCAN has no unique form for spins that can tilt. On 60 random magnets with small cells, in the DFT code but with smearing, older PAW data and coarser k-meshes, the spin–orbit part in its multicollinear form, which we trust less, differed from the projected form's by a median of 21%, and had the other sign for 6."}, "notes": ["The anisotropy is for 0 K, and includes the dipolar energy. We haven't tested the orbital moments against measurements.", "An element's sites are numbered as they come in the structure.", "The remaining notes are on the crystal's structure and ground state.", "r²SCAN can give a metal moments that are too large, or that the real one lacks, and can choose the wrong order."], "caution": "Some of these results are doubtful; see the notes after them.", "structure": {"cell": {"a": 8.466, "b": 3.769, "c": 8.095, "beta": 108.24}, "sites": [["Ni", "4i", 0.3324, 0, 0.1115], ["Pt", "2a", 0, 0, 0], ["Pt", "4i", 0.0017, 0, 0.3363], ["Pt", "4i", 0.3289, 0, 0.7805], ["Cu", "4i", 0.3335, 0, 0.4454]], "relaxed_in": "r²SCAN", "starting_structure": "a calculated one from the Alexandria database"}, "values": {"anisotropy_constant_MJ_per_m3": 0.15, "anisotropy_energy_meV_per_magnetic_atom": 0.058, "easy_axis": "[4 0 −1]", "hard_axis": "[0.49 0 1]", "direction_is_clear_of_the_k_point_error": false, "spin_magnetisation_T": 0.31, "orbital_moments_μB": {"spins along [4 0 −1]": {"Ni": 0.042, "Pt1": 0.084, "Pt2": 0.071, "Pt3": 0.072, "Cu": -0.006}, "spins along b": {"Ni": 0.002, "Pt1": 0.081, "Pt2": 0.047, "Pt3": 0.105, "Cu": -0.006}}}, "ground_state": {"method": "r²SCAN", "program": "dft", "energy_above_hull_meV_per_atom": 61, "magnetic_order": "ferromagnetic"}, "notes_on_the_results": {"notes": ["Spin–orbit coupling is added to the collinear state by second variation. In r²SCAN the spin moments within atomic spheres are Ni 0.99, Pt1 0.32, Pt2 0.21, Pt3 0.31, Cu 0.03 μB. The magnetic atoms are taken to be those of Ni.", "The easiest direction comes out as [4 0 −1]. Spins along b cost 0.058 meV per magnetic atom more, and along [0.49 0 1], the hardest, 0.618. The barrier between the first two is K = 0.152 MJ/m³, to within about 0.125 from the k-points and how they are summed. K is too near its error, so which direction is easier isn't settled.", "In meV per magnetic atom, the energy along b less that along [4 0 −1] is made of +0.147 from spin–orbit coupling in second variation with smearing, −0.087 from removing the smearing and −0.001 from the dipolar fields between the atoms (without a sample's shape). Half the change in each element's spin–orbit energy is Ni +0.426, Pt −0.556, Cu +0.027. That splits what two elements cause together equally between them, and would add up to the first part if second order were exact. Here the shares add up to −0.103, which is far from it, so they are at best a rough guide to which element causes the anisotropy.", "Orbital moments are means over a site's atoms, projected on orthogonalised (Löwdin) atomic orbitals, in second variation, and positive where parallel to the atom's spin.", "The anisotropy field 2|K|/M would be 1.25 T and the hardness 1.43, but no field, magnetic hardness or energy product is given as a value, since K's sign isn't settled.", "The elements' parts nearly cancel, so second variation may be far off a self-consistent result.", "The dipolar part is summed over the spin density of the run without spin–orbit coupling. It leaves out each atom's field on itself, taking an atom to be all the points that lie nearest to it.", "In its projected form, r²SCAN sees the spin density only along the direction that is being tested, so a tilt of the spins away from that direction has no exchange field. Symmetry lets the spins cant when they lie along some of these directions. The projected form leaves out the energy of that canting, which can exceed the whole anisotropy, and reverse its sign.", "By the DFT code's own check, second variation's spin–orbit part may be off even in sign, through terms of higher order in the coupling or too coarse a k-mesh.", "By the DFT code's own check, the state without spin–orbit coupling may be unstable. No lower one was sought, and it could have another anisotropy.", "The finest k-mesh has 8,100 points. The directions' energies are summed on it by tetrahedra, which have no smearing but converge more slowly with the k-mesh. The density, the spin and orbital moments and the elements' shares have a Gaussian smearing of 0.1 eV. The PAW data and the cutoff, of 627 eV, are the defaults of the DFT code."]}, "run_times": {"this_property": ["r²SCAN single point (9 atoms, 300 k-points, spin-polarised): 31 s on 8 vCPUs (Intel Xeon).", "NumPy and SciPy, dipolar sum over the spin density: 4 s on 8 vCPUs (Intel Xeon).", "r²SCAN single point with force-theorem magnetic anisotropy, continued from the converged state, 3 runs (9 atoms, 300 k-points, spin-polarised): from 80 s to 12 min (8,100-point k-mesh for the non-self-consistent bands) on 8 vCPUs (Intel Xeon), summing to 18 min.", "Together these used 2.5 vCPU-hours."]}}